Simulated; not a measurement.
{"formula": "Sr5InAl2", "space_group": "I4/mcm", "property": "electric field gradients and quadrupole couplings", "method": {"name": "r²SCAN", "program": "dft", "known_error": "These runs use the DFT code's usual PAW data, as the ground state did."}, "notes": ["The gradients are for atoms at rest. Vzz is the tensor's principal value of largest size. A coupling is the size of eQVzz/h, for the isotope's tabulated quadrupole moment Q (Stone, IAEA, INDC(NDS)-0833, 2021). A site's number counts its element's sites in the structure's order.", "Spin–orbit coupling is left out, which can move the gradients at and beside In. In our tests it moved some heavy elements' by next to nothing, and Bi's in Bi₂Se₃ by over half.", "The gradients are those of the magnetic state, whose order, uneven filling of the orbitals or slight distortion can give a site a gradient or an asymmetry that the structure's symmetry forbids. Where it makes a site's atoms differ, the largest is given. An NQR line leaves out the hyperfine field of that order, which would split it."], "caution": "Some of these results are doubtful; see the notes after them.", "values": {"sites": {"Sr1": {"Vzz_1e21_V_per_m2": 2.71, "asymmetry": 0.0, "isotope": "87Sr", "quadrupole_coupling_size_MHz": 20.0, "highest_NQR_line_MHz": 3.33}, "Sr2": {"Vzz_1e21_V_per_m2": 2.58, "asymmetry": 0.73, "isotope": "87Sr", "quadrupole_coupling_size_MHz": 19.0, "highest_NQR_line_MHz": 3.03}, "In": {"Vzz_1e21_V_per_m2": 0.53, "asymmetry": 0.0, "isotope": "115In", "quadrupole_coupling_size_MHz": 9.91, "highest_NQR_line_MHz": 1.65}, "Al": {"Vzz_1e21_V_per_m2": -2.82, "asymmetry": 0.01, "Vzz_axis": "at right angles to c (towards a neighbouring Al)", "isotope": "27Al", "quadrupole_coupling_size_MHz": 9.98, "highest_NQR_line_MHz": 2.99}}}, "structure": {"cell": {"a": 8.619, "c": 16.52}, "sites": [["Sr", "4c", 0, 0, 0], ["Sr", "16l", 0.1781, 0.6781, 0.1433], ["In", "4a", 0, 0, 0.25], ["Al", "8h", 0.3957, 0.8957, 0]], "relaxed_in": "r²SCAN", "starting_structure": "a calculated one from the Alexandria database"}, "ground_state": {"method": "r²SCAN", "program": "dft", "energy_above_hull_meV_per_atom": 23, "magnetic_order": "ferromagnetic", "kind_of_order_is_decided_in_this_method": false}, "notes_on_the_results": {"notes": ["Among the atoms of Al, Vzz lies along 2 different directions.", "At Sr1, Sr2 and In, a coarser mesh of k-points may change the gradient by up to a quarter, or by 0.04 × 10²¹ V/m² where it is small.", "The remaining notes are on the crystal's structure and ground state.", "DFT often gives a metal weak moments that the real one lacks, so this one's may not be real."]}, "run_times": {"this_property": ["r²SCAN single point with electric field gradients (16 atoms, 392 k-points, spin-polarised): 94 s on 16 vCPUs (Intel Xeon).", "r²SCAN single point with electric field gradients on a coarser k-mesh as a check (16 atoms, 147 k-points, spin-polarised): 2.1 min on 4 vCPUs (Intel Xeon).", "Together these used 33 vCPU-minutes."]}}